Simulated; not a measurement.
{"formula": "Ta3V2Ru", "space_group": "P4/mmm", "property": "optical response and colour of a metal", "method": {"name": "r²SCAN", "program": "dft", "known_error": "In our tests on 21 metals, its reflectance near 633 nm missed the measured one by 4 percentage points in the median, but by 19 to 28 in copper, TiN and AuAl₂, and in an earlier test by 38 in VN."}, "notes": ["The spectrum is that of independent particles, without local fields or spin–orbit coupling. The free electrons' damping isn't calculated, but taken as 0.1 eV. The transitions between bands are smeared by 0.1 eV, and their lifetimes, which would smooth peaks and dips, are left out.", "A reflectance is a flat surface's at normal incidence, and the colour is that of its mirror reflection in daylight. They and ε are means over polarisations. The film is free-standing and has that mean ε, and the sunlight is AM1.5G. The sphere is far smaller than the wavelength, and a value for a range is a mean over photon energy. The dip is the lowest clear local minimum from 390 to 750 nm, and its place is only rough.", "The lowest plasmon is taken as the first energy at which ε₁ rises through zero with an ε₂ under 2, or under 5 if that zero is sharp. The strongest peak of energy loss can lie far higher. Over 8 eV ε₁ often grazes zero, so the plasmon can be many eV wide, and another zero could have counted. Its energy hasn't been tested against measurement."], "structure": {"cell": {"a": 3.135, "c": 9.528}, "sites": [["Ta", "1a", 0, 0, 0], ["Ta", "2g", 0, 0, 0.3311], ["V", "2h", 0.5, 0.5, 0.1664], ["Ru", "1d", 0.5, 0.5, 0.5]], "relaxed_in": "r²SCAN", "starting_structure": "a calculated one from the Alexandria database"}, "values": {"unscreened_plasma_energy_of_free_electrons_eV": 5.68, "least_unscreened_plasma_energy_over_polarisations_eV": 4.1, "polarisation_of_plasmon_and_onset": "across c", "lowest_plasmon_eV": 21.85, "interband_onset_eV": null, "reflectance_percent": {"450 nm": 51, "550 nm": 54, "633 nm": 57, "650 nm": 58}, "permittivity_at_633_nm": {"ε1": -0.46, "ε2": 25}, "dip_in_reflectance": {"wavelength_nm": 400, "reflectance_percent": 51}, "interband_ε2": {"0.5 eV": 68, "0.75 eV": 48, "1 eV": 27, "1.25 eV": 28, "1.5 eV": 29, "2 eV": 24, "3 eV": 19, "5 eV": 14}, "plasmonic_quality_−ε1/ε2_at_633_nm": 0.02, "colour_CIELAB": {"L*": 79, "a*": 2, "b*": 3, "C*": 4}, "sunlight_absorbed_by_an_opaque_piece_percent": 38, "daylight_through_a_10_nm_film_percent": 20, "width_of_hyperbolic_range_eV": 0.0, "absorption_of_a_small_sphere_in_water_um2_per_um3": {"400 to 700 nm": 12, "700 to 1350 nm": 4.7}, "mean_interband_ε2_from_800_to_2500_nm": 37}, "ground_state": {"method": "r²SCAN", "program": "dft", "energy_above_hull_meV_per_atom": 56, "magnetic_order": "none"}, "notes_on_the_results": {"notes": ["The free electrons' plasma energy is 5.68 eV (6.3 across c and 4.1 along c). The plasmon is given for light polarised across c, where the crystal conducts best. That polarisation's ε₁ first rises through zero at 1.79 eV, but with an ε₂ of 26 that is too damped to count as a plasmon. The lowest zero that is sharp, or has little loss, is the plasmon at 21.85 eV.", "For light polarised across c, the ε₂ of the transitions between bands is already over 1 at 0.3 eV, the lowest energy that is looked at, so no onset is given. A clear window, in which it stays under 1 just above the plasmon, is looked for only where the plasmon lies under 5 eV.", "At 633 nm, by axis, ε is 0.58 + 26i across c and −2.5 + 21i along c.", "The absorption of a small sphere of it in water has no strong, clear peak between 0.5 and 5 eV, but rises to 38 μm² per μm³ by 5 eV. The sphere's plasmon needs ε₁ near −3.5 and a small ε₂.", "From 2.05 eV to 2.34 eV, ε₁ is negative for one polarisation and positive for another, and that is the widest of several such stretches. But to count as hyperbolic it has to be larger in size than ε₂ in both, and no such range is 0.05 eV wide. Within that stretch it comes nearest at 2.16 eV, where ε is −1.3 + 23i across c and 1.6 + 20i along c."]}, "run_times": {"this_property": ["r²SCAN single point with independent-particle optics (6 atoms, 588 k-points, 147-point k-mesh for the optics, 101 bands, k·p interpolation between the k-points): 35 s on 4 vCPUs (AMD EPYC)."]}}